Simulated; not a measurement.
{"formula": "Mg6Au5", "space_group": "Immm", "property": "electric field gradients and quadrupole couplings", "method": {"name": "r²SCAN", "program": "dft", "known_error": "In our tests on 74 crystals, 83 quadrupole couplings of various elements lay typically 10% from the measured ones, and within 25% four times in five, though small ones can be far off."}, "notes": ["Spin–orbit coupling is left out, which can move the gradients at and beside Au. In our tests it moved some heavy elements' by next to nothing, and Bi's in Bi₂Se₃ by over half."], "caution": "Some of these results are doubtful; see the notes after them.", "values": {"sites": null}, "structure": {"cell": {"a": 4.588, "b": 6.512, "c": 13.722}, "sites": [["Mg", "4g", 0, 0.2554, 0], ["Mg", "8l", 0, 0.2472, 0.3379], ["Au", "2b", 0, 0.5, 0.5], ["Au", "4i", 0, 0, 0.1721], ["Au", "4j", 0.5, 0, 0.3333]], "relaxed_in": "r²SCAN", "starting_structure": "a calculated one from the Alexandria database"}, "ground_state": {"method": "r²SCAN", "program": "dft", "energy_above_hull_meV_per_atom": 19, "magnetic_order": "none"}, "notes_on_the_results": {"notes": ["The gradients are for atoms at rest. Vzz is the tensor's principal value of largest size, in 10²¹ V/m², and η its asymmetry. C_Q is the size of eQVzz/h, for ¹⁹⁷Au, which has spin 3/2 and Q = +547 mb (Stone, IAEA, INDC(NDS)-0833, 2021). A site's number counts its element's sites in the structure's order. None is given as a value, since a gradient at Au didn't settle.", "At Au1, Vzz = −6.16 along b and η = 0.01, so ¹⁹⁷Au has C_Q = 81.5 MHz and its NQR line at 40.8 MHz. A coarser mesh of k-points changes it by 13%.", "At Au2, Vzz = +3.86 along b and η = 0.61, so ¹⁹⁷Au has C_Q = 51.0 MHz and its NQR line at 27.1 MHz. A coarser mesh of k-points changes it by 19%.", "The gradient at Au3 didn't settle, since its Vzz of about −2.66 changes by 0.80 on a coarser mesh of k-points.", "By Löwdin's projections, Au1's d orbitals hold 9.84 electrons, and dxy + dx²−y² − (dxz + dyz)/2 − dz² is 0.00, with z along the axis of Vzz; Au2's d orbitals hold 9.84 electrons, and dxy + dx²−y² − (dxz + dyz)/2 − dz² is 0.00, with z along the axis of Vzz. These counts move charge from anions to cations, so they compare only between sites with like neighbours, and to about 0.03 electron. A positive imbalance makes Vzz more positive, but uneven p orbitals, which aren't counted, often outweigh it.", "Vzz at other sites: Mg1 −0.90, Mg2 +1.14.", "At another element's site that isn't called unsure, a coarser mesh of k-points may change the gradient by up to a quarter, or by 0.04 × 10²¹ V/m² where it is small.", "The remaining notes are on the crystal's structure and ground state.", "The crystal's relaxation began in space group C2/m with 11 atoms in the primitive cell, and ended within 0.03 Å of the higher symmetry of space group Immm."]}, "run_times": {"this_property": ["r²SCAN single point with electric field gradients, 2 runs (11 atoms, 800 eV cutoff): 26 s (480 k-points) and 44 s (960 k-points) on 16 vCPUs (AMD EPYC).", "r²SCAN single point (11 atoms, 480 k-points): 19 s on 16 vCPUs (AMD EPYC).", "Together these used 24 vCPU-minutes."]}}